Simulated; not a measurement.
{"formula": "FeCoPt2", "space_group": "I4/mmm", "property": "orbital make-up of the electronic states", "method": {"name": "r²SCAN, with Löwdin's projections of the states", "program": "our DFT code", "known_error": "In our tests on 61 crystals, our DFT code and VASP agreed within 0.05 eV on a centre and 1 point on a share nine times in ten, but another choice of orbitals often changes a share by 10 to 60% of itself, and typically moves a centre by 0.1 eV, or by 0.3 for an early metal's d and 0.7 for a metal's p."}, "notes": ["Our DFT code projects the states on free atoms' orbitals, made orthogonal by Löwdin's method, and our own script averages over energy, so counts and shares are approximate.", "A shell's centre is the mean energy of the middle 80% of its filled states, over all its element's atoms, and its marks are the means around their 10% and 90% points. Its count includes its share of the bonds, so a formally empty shell has one too.", "Energies are from the Fermi level, and states are counted down to −12 eV. A shell may have gaps between its marks, so its centre is a mean and needn't be a level. Weight in a distant band can pull a mark far out, and the centre too.", "Densities of states are of both spins, and are converged to about 5%, except beside narrow peaks and in dips. Those at the Fermi level are averaged over about 0.1 eV, so beside a steep edge they take in its tail.", "The rest of the states lies in shells that aren't named, such as most elements' outer s, or in no orbital, as between the atoms. Most metals' empty p shells aren't projected on, so their neighbours' counts and shares take in part of that weight.", "These states are calculated without spin–orbit coupling, which would split Pt 5d.", "The remaining notes are on the crystal's structure and ground state.", "r²SCAN can give a metal moments that are too large, or that the real one lacks, and can choose the wrong order."], "values": {"filled_shells": {"Fe 3d": {"electrons_per_atom": 6.5, "centre_eV": -3.63, "lower_mark_eV": -5.8, "upper_mark_eV": -1.0}, "Co 3d": {"electrons_per_atom": 7.7, "centre_eV": -2.49, "lower_mark_eV": -4.9, "upper_mark_eV": -0.6}, "Pt 5d": {"electrons_per_atom": 9.0, "centre_eV": -3.76, "lower_mark_eV": -6.1, "upper_mark_eV": -1.3}}, "states_at_the_fermi_level_per_eV_per_atom": 0.43, "mean_states_per_eV_per_atom_in_ranges_from_the_fermi_level": {"−1.5 to 0 eV": 1.08, "−0.3 to 0 eV": 0.59, "0 to 0.3 eV": 0.33, "0 to 1.5 eV": 0.88}, "shares_at_the_fermi_level_percent": {"Co 3d": 34, "Pt 5d": 23, "Fe 3d": 21, "the rest": 22}, "states_at_the_fermi_level_per_eV_per_atom_of_its_element": {"Fe 3d": 0.36, "Co 3d": 0.59, "Pt 5d": 0.2}}, "structure": {"cell": {"a": 3.83, "c": 7.447}, "sites": [["Fe", "2a", 0, 0, 0], ["Co", "2b", 0, 0, 0.5], ["Pt", "4d", 0, 0.5, 0.25]], "relaxed_in": "r²SCAN", "starting_structure": "a calculated one from the Alexandria database"}, "ground_state": {"method": "r²SCAN", "program": "our DFT code", "energy_above_hull_meV_per_atom": 0, "magnetic_order": "ferromagnetic"}, "notes_on_the_results": {"notes": ["Within 1.5 eV of the Fermi level the density of states, per eV and atom and averaged over about 0.1 eV, is highest (1.59) at −1.20 eV. Within 1.5 eV of the Fermi level it is lowest (0.29) at +0.25 eV."]}, "run_times": {"this_property": ["Our DFT code, r²SCAN single point with density of states (4 atoms, 10×10×10 k-mesh, 19×19×19 k-mesh for the density of states, spin-polarised): 22 s on 16 vCPUs (AMD EPYC)."]}}